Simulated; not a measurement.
{"formula": "Sc3GeN", "space_group": "Pm-3m", "property": "optical response and colour of a metal", "method": {"name": "r²SCAN", "program": "dft", "known_error": "In our tests on 21 metals, its reflectance near 633 nm missed the measured one by 4 percentage points in the median, but by 19 to 28 in copper, TiN and AuAl₂, and in an earlier test by 38 in VN."}, "notes": ["The spectrum is that of independent particles, without local fields or spin–orbit coupling. The free electrons' damping isn't calculated, but taken as 0.1 eV. The transitions between bands are smeared by 0.1 eV, and their lifetimes, which would smooth peaks and dips, are left out.", "A reflectance is a flat surface's at normal incidence, and the colour is that of its mirror reflection in daylight. They and ε are means over polarisations. The film is free-standing and has that mean ε, and the sunlight is AM1.5G. The sphere is far smaller than the wavelength, and a value for a range is a mean over photon energy. The dip is the lowest clear local minimum from 390 to 750 nm, and its place is only rough.", "The lowest plasmon is taken as the first energy at which ε₁ rises through zero with an ε₂ under 2, or under 5 if that zero is sharp. The strongest peak of energy loss can lie far higher. Over 8 eV ε₁ often grazes zero, so the plasmon can be many eV wide, and another zero could have counted. Its energy hasn't been tested against measurement."], "structure": {"cell": {"a": 4.348}, "sites": [["Sc", "3c", 0, 0.5, 0.5], ["Ge", "1a", 0, 0, 0], ["N", "1b", 0.5, 0.5, 0.5]], "relaxed_in": "r²SCAN", "starting_structure": "a calculated one from the Alexandria database"}, "values": {"unscreened_plasma_energy_of_free_electrons_eV": 4.06, "lowest_plasmon_eV": 15.15, "interband_onset_eV": null, "reflectance_percent": {"450 nm": 36, "550 nm": 30, "633 nm": 40, "650 nm": 45}, "permittivity_at_633_nm": {"ε1": -1.0, "ε2": 7.2}, "dip_in_reflectance": {"wavelength_nm": 580, "reflectance_percent": 27}, "interband_ε2": {"0.5 eV": 2.2, "0.75 eV": 2.3, "1 eV": 20, "1.25 eV": 35, "1.5 eV": 22, "2 eV": 6.5, "3 eV": 9.8, "5 eV": 11}, "plasmonic_quality_−ε1/ε2_at_633_nm": 0.14, "colour_CIELAB": {"L*": 63, "a*": 6, "b*": -6, "C*": 8}, "sunlight_absorbed_by_an_opaque_piece_percent": 52, "daylight_through_a_10_nm_film_percent": 50, "absorption_of_a_small_sphere_in_water_um2_per_um3": {"400 to 700 nm": 17, "700 to 1350 nm": 6.1}, "mean_interband_ε2_from_800_to_2500_nm": 18}, "ground_state": {"method": "r²SCAN", "program": "dft", "energy_above_hull_meV_per_atom": 85, "magnetic_order": "none"}, "notes_on_the_results": {"notes": ["The mean ε₁ first rises through zero at 0.74 eV, but with an ε₂ of 6.0 that is too damped to count as a plasmon. The lowest zero that is sharp, or has little loss, is the plasmon at 15.15 eV.", "Up to 8 eV, the mean ε₂ of the transitions between bands has local peaks of 35 at 1.2 eV, 17 at 3.5 eV, 14 at 4.8 eV and 6.0 at 6.7 eV. It is already over 1 at 0.3 eV, the lowest energy that is looked at, so no onset is given. A clear window, in which it stays under 1 just above the plasmon, is looked for only where the plasmon lies under 5 eV.", "Between 0.5 and 5 eV, a small sphere of it in water absorbs with its most prominent peak at 1.96 eV, where its cross-section for each volume is 26 μm² per μm³ and ε is −0.99 + 7.2i. By 5 eV that cross-section has risen further, to 46. The sphere's plasmon needs ε₁ near −3.5 and a small ε₂."]}, "run_times": {"this_property": ["r²SCAN single point with independent-particle optics (5 atoms, 686 k-points, 41 empty bands): 77 s on 4 vCPUs (AMD EPYC)."]}}